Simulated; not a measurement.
{"formula": "LuIr3B2", "space_group": "P6/mmm", "property": "Seebeck coefficient against doping and temperature", "of": {"carriers": "electrons"}, "method": {"name": "Boltzmann equation at a constant relaxation time, on HSE06's bands with spin–orbit coupling, as our own script fitted them to its levels and r²SCAN's", "program": "The DFT code and BoltzTraP2 26.3.1", "known_error": "In our tests on five undoped semimetals at 300 K, it had the wrong sign in two, and missed the measured coefficients by 8 to 79 μV/K, while it gave another, Fe₂VAl, a false gap of about 1 eV. In later tests with the DFT code on ScAs and WSi₂, whose bands overlap by over 1 eV, it had the right signs, and missed their small coefficients by up to 7 μV/K. Our only test on a doped crystal whose bands overlap by over 0.1 eV in r²SCAN was Cu₃SbSe₄, which is really a semiconductor, and there it missed measured coefficients by up to 370 μV/K."}, "notes": ["Each mass is that of one parabolic band with as many electrons and the same conductivity or Seebeck coefficient. Those are of the electrons alone, and count the undoped crystal's own among them.", "The values without an axis are for grains of all orientations side by side.", "While one sign of carrier conducts, the coefficient depends on how the relaxation time changes with energy, and not on its length. The second set of values has scattering in proportion to the density of states, which in doped crystals missed measurements by more, nearly always falling short, and sometimes had the wrong sign. Among undoped semimetals it had the measured sign in CoSi, NbP, NbAs, TaAs and ScAs, but on r²SCAN's bands not in Fe₂VAl.", "Doping only moves the Fermi level in the static crystal's bands, which is crude at 10²¹ per cm³. Phonon drag and polarons are left out, and whether the crystal can be so doped or so heated isn't calculated."], "caution": "Some of these results are doubtful; see the notes after them.", "values": {"seebeck_coefficient_microvolt_per_K": null}, "structure": {"cell": {"a": 5.418, "c": 3.107}, "sites": [["Lu", "1a", 0, 0, 0], ["Ir", "3g", 0.5, 0, 0.5], ["B", "2c", "1/3", "2/3", 0]], "relaxed_in": "r²SCAN", "starting_structure": "a calculated one from the Materials Project"}, "ground_state": {"method": "r²SCAN", "program": "dft", "energy_above_hull_meV_per_atom": 14, "magnetic_order": "none"}, "notes_on_the_results": {"notes": ["The fit to HSE06's levels misses by more than our check allows. So the figures are only a guide, and aren't counted as this crystal's values.", "The bands are r²SCAN's, corrected by a fit to HSE06's own levels at 70 k-points. Near the edges the fit misses a point that is left out of it by about 70 meV, on average.", "The bands have an overlap of 1.40 eV, against an overlap of 1.34 eV in r²SCAN with spin–orbit coupling. A narrow gap or an overlap can change much with the method, and these results with it.", "Within 0.3 eV of their bottom, the conduction bands have minima at a point near k = (0, 0, 0.48) (2 valleys). Here k is in the reciprocal axes of the conventional cell. Near the valence band's top the fit misses one of HSE06's own levels by 39 meV. Valleys with a barrier of under 15 meV between them count as one.", "BoltzTraP2 interpolated the bands from 774 k-points that symmetry leaves distinct, and misses further points in and around the overlap by about 6 meV.", "If the real crystal has a gap, even HSE06 may leave it too narrow or closed, since the structure was relaxed without one, which can move the bonds that set it.", "The undoped crystal's own electrons and holes change the coefficient by 10 μV/K or more up to 10²¹ per cm³ at 300 K, up to 10²¹ at 600 K and up to 10²¹ at 900 K, and the second set's often at heavier doping and lower temperature too. Those values hang on the overlap, and on giving electrons and holes the same relaxation time.", "The undoped values hang on the overlap, and the coefficient above all on the assumption that electrons and holes have the same relaxation time. At 300 and 600 K the two sets disagree even in its sign, so the bands alone don't settle it.", "The highest power factor is sought among the dopings of 10¹⁷ to 10²¹ per cm³ that give the coefficient the carriers' own sign, and leave the Fermi level within 0.5 eV of the overlap. At 300, 600 and 900 K it is still rising at one of those limits. At 300, 600 and 900 K its coefficient is under 100 μV/K in size, so the carriers' own conduction of heat would leave a poor thermoelectric."]}, "run_times": {"this_property": ["r²SCAN+SOC single point with band energies, 10 runs (6 atoms, 832 k-points): from 11 s (bands at 16 k-points) to 23 s (bands at 89 k-points) on 16 vCPUs, summing to 3.0 min.", "Gaussian-process model of a hybrid's correction to the bands, 5 runs: 1 s each on 4 vCPUs (AMD EPYC), summing to 5 s.", "HSE06+SOC single point with band energies, 4 runs (6 atoms, 96 k-points, light settings): from 34 s (bands at 12 k-points) to 85 s (bands at 18 k-points) on 16 vCPUs, summing to 4.0 min.", "BoltzTraP2, band interpolation and Boltzmann transport (6 atoms, 9 bands, 774 irreducible k-points): 52 s on 4 vCPUs (AMD EPYC).", "BoltzTraP2, band interpolation and search for valleys (6 atoms, 9 bands, 774 irreducible k-points): 42 s on 4 vCPUs (AMD EPYC).", "Together these used 2.0 vCPU-hours."]}}